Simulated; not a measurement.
{"formula": "Zr2Mn3Ge", "space_group": "C2/m", "property": "relaxed structure and formation energy", "method": {"name": "r²SCAN", "program": "dft", "known_error": "On magnetic metals in our tests, it missed measured formation enthalpies by 0.08 eV per atom and volumes by 2% on average. Its competing phases and elements may have used any of our builds. Put on one zero, their energies agreed within 0.13 meV per atom in nine of ten, but about one magnetic run in fifty ended in another state."}, "notes": ["A learned potential took the relaxation's first steps, and DFT finished it. No distortion of lower symmetry was looked for, except any that an order of spins or orbitals brings, so the crystal may be unstable against one.", "The hull is built from a list of measured and predicted phases of these elements, in the same method. Most of those were relaxed by a learned potential and then loosely by DFT, which in a few left the potential's cell as it was.", "In our tests the cohesive energies of 22 transition metals missed by 0.4 eV per atom on average, and a compound carries its elements' errors in proportion.", "The states at the Fermi level are averaged over about 0.1 eV.", "A label such as Mn1 counts that element's sites, in the structure's order.", "The formation energy is relative to ω-Zr (lower in r²SCAN than its usual form), antiferromagnetic δ-Mn (lower in r²SCAN than its usual form) and diamond Ge.", "r²SCAN can give a metal moments that are too large, or that the real one lacks, and can choose the wrong order.", "r²SCAN's large moments on Mn made several metals' volumes over 5% too large in our tests."], "caution": "Some of these results are doubtful; see the notes after them.", "structure": {"cell": {"a": 8.76, "b": 5.243, "c": 5.2, "beta": 124.03}, "sites": [["Zr", "4i", 0.379, 0, 0.6295], ["Mn", "2a", 0, 0, 0], ["Mn", "4e", 0.25, 0.25, 0], ["Ge", "2c", 0, 0, 0.5]], "relaxed_in": "r²SCAN", "before_relaxation": {"source": "a calculated one from the Alexandria database", "space_group": "C2/m", "cell": {"a": 8.512, "b": 5.1, "c": 5.078, "beta": 124.09}, "sites": [["Zr", "4i", 0.38, 0, 0.6375], ["Mn", "2a", 0, 0, 0], ["Mn", "4e", 0.25, 0.25, 0], ["Ge", "2c", 0, 0, 0.5]]}}, "values": {"formation_energy_eV_per_atom": -0.343, "energy_above_hull_meV_per_atom": 98, "cohesive_energy_eV_per_atom": 4.5, "band_gap_eV": 0.0, "states_at_fermi_level_per_eV_per_atom": 0.74, "unenhanced_sommerfeld_coefficient_mJ_per_K2_per_mol_of_atoms": 1.75, "density_g_per_cm3": 7.04, "volume_Å3_per_atom": 16.5, "magnetic_order": "ferrimagnetic", "kind_of_order_is_decided_in_this_method": false, "net_moment_μB_per_formula_unit": 1.66, "dimensions_of_bonding": 3, "is_polar": false, "nearest_neighbours_Å": {"Mn–Mn": 2.55, "Mn–Ge": 2.6, "Zr–Ge": 3.0}, "neighbours": {"Zr": "3 Ge (1 at 3.00 and 2 at 3.04 Å), 9 Mn at 3.00 to 3.09 Å and 4 Zr (1 at 3.08, 1 at 3.19 and 2 at 3.22 Å)", "Mn1": "4 Mn at 2.55 Å, 2 Ge at 2.60 Å and 6 Zr (4 at 3.07 and 2 at 3.09 Å) [icosahedron]", "Mn2": "4 Mn (2 at 2.55 and 2 at 2.62 Å), 2 Ge at 2.63 Å and 6 Zr (2 at 3.00, 2 at 3.02 and 2 at 3.09 Å) [icosahedron]", "Ge": "6 Mn (2 at 2.60 and 4 at 2.63 Å) and 6 Zr (2 at 3.00 and 4 at 3.04 Å) [icosahedron]"}, "lowest_mixture_of_other_formulas": [{"formula": "ZrMn2", "space_group": "P6_3/mmc", "share_of_atoms": 0.5, "formation_energy_eV_per_atom": -0.171, "structure_is_from": "the Materials Project"}, {"formula": "ZrMnGe", "space_group": "P-62m", "share_of_atoms": 0.5, "formation_energy_eV_per_atom": -0.711, "structure_is_by_analogy": true}], "energy_above_that_mixture_meV_per_atom": 98}, "notes_on_the_results": {"notes": ["Another structure of this formula, one built by analogy with a form of Zr₂Fe₃Ge, in space group P6_3/mmc, lies 36 meV per atom below the crystal. That structure has a formation energy of −0.378 eV per atom and 16.8 Å³ per atom, and is listed with 12 atoms in its primitive cell. On its own mesh of k-points, that structure's gap is zero in r²SCAN.", "The magnetic order is undecided, since most of the net moment is that of Mn spins, alone or in chains or layers, on which the other spins' couplings largely cancel, and no order was obtained that differs only in that these alternate.", "A non-collinear magnetic order, of which none was calculated, is likely to be lower.", "Against the structure on which the magnetic orders were first compared, the lowest one's relaxation strains the crystal by up to 4.2% and shifts atoms by up to 0.05 Å.", "The starting and relaxed structures are both distorted forms of one more symmetric crystal, but about different axes of it. So the two cells' axes are turned against each other, and their lengths and sites can't be compared one by one. The given structure, and any values by direction, are those of one domain of that distortion. A mixture of domains, or warmth, could average the distortion out."]}, "run_times": {"relaxation_and_ground_state": ["The learned potential PET-OMat, first guess at the structure, which DFT may not use (6 atoms): 8 s on 4 vCPUs (Intel Xeon).", "r²SCAN single point, 2 runs (6 atoms, spin-polarised): 39 s (105 k-points) and 42 s (7×7×7 k-mesh, light settings) on 4 vCPUs (Intel Xeon).", "r²SCAN relaxation, 6 runs (spin-polarised): from 7 s (6 atoms, 7×7×7 k-mesh, 6 steps) to 52 s (12 atoms, 192 k-points, 7 steps) on 16 vCPUs, summing to 3.0 min.", "r²SCAN single point, 7 runs (spin-polarised): from 10 s to 31 s (both of those: 6 atoms, 7×7×7 k-mesh, light settings) on 4 vCPUs (Intel Xeon), summing to 1.9 min.", "r²SCAN single point, 6 runs (spin-polarised): from 13 s to 31 s (both of those: 12 atoms, 200 k-points, light settings) on 16 vCPUs, summing to 2.0 min.", "r²SCAN single point with band energies (6 atoms, 1,024 k-points, bands at 629 k-points, spin-polarised): 33 s on 16 vCPUs (Intel Xeon).", "Together these used 1.7 vCPU-hours."]}}